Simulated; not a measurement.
{"formula": "Ba2PCl", "space_group": "R-3m", "property": "band gap under pressure", "method": {"name": "r²SCAN+rVV10, from cells of slightly less and more volume with the shape and atoms relaxed, at 0 K", "program": "dft", "known_error": "In our tests of r²SCAN on nine mostly stiff crystals without moments, the gap's dE/d ln V was on average 1.0 eV from the measured one and its dE/dP 7 meV per GPa, though a soft crystal's error per GPa can be many times that."}, "notes": ["The remaining notes are on the crystal's structure and ground state.", "The gap in r²SCAN+rVV10 is typically 20 to 30% too narrow, by our tests."], "values": {"gap_slope_with_pressure_meV_per_GPa": -82.2, "gap_slope_with_log_volume_eV": 2.57, "least_direct_gap_slope_with_log_volume_eV": 2.57, "hydrostatic_bulk_modulus_GPa": 31.2}, "structure": {"cell": {"a": 4.644, "c": 22.351}, "sites": [["Ba", "6c", 0, 0, 0.2579], ["P", "3a", 0, 0, 0], ["Cl", "3b", 0, 0, 0.5]], "relaxed_in": "r²SCAN+rVV10", "starting_structure": "a measured one from the Crystallography Open Database"}, "ground_state": {"method": "r²SCAN+rVV10", "program": "dft", "energy_above_hull_meV_per_atom": 0, "band_gap_eV": 1.33, "magnetic_order": "none"}, "notes_on_the_results": {"notes": ["With 2% less and more volume (steps of 0.02 in ln V), and the shape and atoms relaxed, the pressure changes by +0.65 and −0.60 GPa, which is a bulk modulus of 31.2 GPa. Each 1% of volume changes a by 0.23% and c by 0.54%.", "The r²SCAN+rVV10 gap changes by −53 meV when squeezed and by +50 meV when stretched, so dE/d ln V is 2.57 eV and dE/dP is −82.2 meV per GPa.", "The gap stays direct, so the least direct gap has nearly the same slope."]}, "run_times": {"this_property": ["r²SCAN+rVV10 relaxation in a fixed cell, 7 runs (4 atoms, 256 k-points): from 7 s (1 step) to 12 s (2 steps) on 4 vCPUs (AMD EPYC), summing to 68 s.", "r²SCAN+rVV10 single point with band energies, 3 runs (4 atoms, 64 k-points, bands at 39 k-points): 6 to 8 s each on 4 vCPUs (AMD EPYC), summing to 21 s.", "Together these used 5.9 vCPU-minutes."]}}